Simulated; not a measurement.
{"formula": "C14H8Li2O4", "space_group": "P2_1/c", "property": "band gap under pressure", "method": {"name": "r²SCAN+rVV10, from cells of slightly less and more volume with the shape and atoms relaxed, at 0 K", "program": "dft", "known_error": "In our tests of r²SCAN on nine mostly stiff crystals without moments, the gap's dE/d ln V was on average 1.0 eV from the measured one and its dE/dP 7 meV per GPa, though a soft crystal's error per GPa can be many times that."}, "notes": ["The remaining notes are on the crystal's structure and ground state.", "The gap in r²SCAN+rVV10 is typically 20 to 30% too narrow, by our tests."], "caution": "Some of these results are doubtful; see the notes after them.", "values": {"gap_slope_with_pressure_meV_per_GPa": -28.2, "gap_slope_with_log_volume_eV": 0.51, "least_direct_gap_slope_with_log_volume_eV": 0.33, "hydrostatic_bulk_modulus_GPa": 18.1}, "structure": {"cell": {"a": 12.675, "b": 5.183, "c": 8.044, "beta": 98.77}, "sites": [["Li", "4e", 0.0103, 0.1095, 0.1515], ["H", "4e", 0.2284, 0.5936, 0.4264], ["H", "4e", 0.2566, 0.2007, 0.2049], ["H", "4e", 0.411, 0.6374, 0.3712], ["H", "4e", 0.4411, 0.1575, 0.1579], ["C", "4e", 0.1209, 0.6071, 0.1117], ["C", "4e", 0.2295, 0.5571, 0.0682], ["C", "4e", 0.2751, 0.74, 0.9737], ["C", "4e", 0.2908, 0.1549, 0.6312], ["C", "4e", 0.3794, 0.7152, 0.9451], ["C", "4e", 0.3959, 0.1774, 0.6043], ["C", "4e", 0.4435, 0.5089, 0.0124], ["O", "4e", 0.0782, 0.6788, 0.5666], ["O", "4e", 0.0785, 0.0571, 0.6971]], "relaxed_in": "r²SCAN+rVV10", "starting_structure": "a measured one from the Crystallography Open Database"}, "ground_state": {"method": "r²SCAN+rVV10", "program": "dft", "energy_above_hull_meV_per_atom": 144, "band_gap_eV": 2.94, "magnetic_order": "none"}, "notes_on_the_results": {"notes": ["With 2% less and more volume (steps of 0.02 in ln V), and the shape and atoms relaxed, the pressure changes by +0.39 and −0.33 GPa, which is a bulk modulus of 18.1 GPa. Each 1% of volume changes a by 0.07%, b by −0.15% and c by 0.97%, and the angles too.", "The r²SCAN+rVV10 gap changes by −10 meV when squeezed and by +11 meV when stretched, so dE/d ln V is 0.51 eV and dE/dP is −28.2 meV per GPa.", "The least direct gap changes by −6 meV when squeezed and by +7 meV when stretched, so its dE/d ln V is 0.33 eV and its dE/dP is −18.5 meV per GPa.", "A slope of under 1 eV in the volume is within the method's error, so even its sign is unsure."]}, "run_times": {"this_property": ["r²SCAN+rVV10 relaxation in a fixed cell, 9 runs (56 atoms, 72 k-points): from 21 s (3 steps) to 47 s (7 steps) on 16 vCPUs (AMD EPYC), summing to 4.3 min.", "r²SCAN+rVV10 single point with band energies, 3 runs (56 atoms, 18 k-points, bands at 36 k-points): 13 to 14 s each on 16 vCPUs (AMD EPYC), summing to 41 s.", "Together these used 80 vCPU-minutes."]}}